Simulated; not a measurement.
{"formula": "RbTiO(AsO4)", "space_group": "Pna2_1", "property": "electric field gradients and quadrupole couplings", "method": {"name": "r²SCAN", "program": "dft", "known_error": "In our tests on 74 crystals, 83 quadrupole couplings of various elements lay typically 10% from the measured ones, and within 25% four times in five, though small ones can be far off."}, "notes": ["The gradients are for atoms at rest. Vzz is the tensor's principal value of largest size. A coupling is the size of eQVzz/h, for the isotope's tabulated quadrupole moment Q (Stone, IAEA, INDC(NDS)-0833, 2021). A site's number counts its element's sites in the structure's order.", "The remaining notes are on the crystal's structure and ground state.", "In a wide-gap oxide of Ti, V, Nb, Ta, Mo or W, the gap in r²SCAN is typically 0 to 15% below the measured edge of absorption, by our tests."], "caution": "Some of these results are doubtful; see the notes after them.", "values": {"sites": {"Rb1": {"Vzz_1e21_V_per_m2": -6.31, "asymmetry": 0.49, "isotope": "87Rb", "quadrupole_coupling_size_MHz": 20.4, "highest_NQR_line_MHz": 10.6}, "Rb2": {"Vzz_1e21_V_per_m2": -7.25, "asymmetry": 0.45, "isotope": "87Rb", "quadrupole_coupling_size_MHz": 23.4, "highest_NQR_line_MHz": 12.1}, "Ti1": {"Vzz_1e21_V_per_m2": 6.67, "asymmetry": 0.55, "isotope": "49Ti", "quadrupole_coupling_size_MHz": 39.8, "highest_NQR_line_MHz": 8.27}, "Ti2": {"Vzz_1e21_V_per_m2": -5.56, "asymmetry": 0.63, "isotope": "49Ti", "quadrupole_coupling_size_MHz": 33.2, "highest_NQR_line_MHz": 6.82}, "As1": {"Vzz_1e21_V_per_m2": -3.75, "asymmetry": 0.53, "Vzz_axis": "at 14° to its shortest bond (to O)", "isotope": "75As", "quadrupole_coupling_size_MHz": 28.2, "highest_NQR_line_MHz": 14.8}, "As2": {"Vzz_1e21_V_per_m2": -3.47, "asymmetry": 0.29, "Vzz_axis": "at 33° to its shortest bond (to O)", "isotope": "75As", "quadrupole_coupling_size_MHz": 26.1, "highest_NQR_line_MHz": 13.2}, "O1": {"Vzz_1e21_V_per_m2": 12.4, "asymmetry": 0.12, "isotope": "17O", "quadrupole_coupling_size_MHz": 7.67, "highest_NQR_line_MHz": 2.29}, "O2": {"Vzz_1e21_V_per_m2": 13.2, "asymmetry": 0.15, "isotope": "17O", "quadrupole_coupling_size_MHz": 8.19, "highest_NQR_line_MHz": 2.45}, "O3": {"Vzz_1e21_V_per_m2": 12.5, "asymmetry": 0.23, "isotope": "17O", "quadrupole_coupling_size_MHz": 7.74, "highest_NQR_line_MHz": 2.3}, "O4": {"Vzz_1e21_V_per_m2": 12.6, "asymmetry": 0.21, "isotope": "17O", "quadrupole_coupling_size_MHz": 7.81, "highest_NQR_line_MHz": 2.32}, "O5": {"Vzz_1e21_V_per_m2": 13.3, "asymmetry": 0.24, "isotope": "17O", "quadrupole_coupling_size_MHz": 8.23, "highest_NQR_line_MHz": 2.44}, "O6": {"Vzz_1e21_V_per_m2": 13.1, "asymmetry": 0.2, "isotope": "17O", "quadrupole_coupling_size_MHz": 8.11, "highest_NQR_line_MHz": 2.41}, "O7": {"Vzz_1e21_V_per_m2": -0.57, "asymmetry": 0.85, "isotope": "17O", "quadrupole_coupling_size_MHz": 0.35, "highest_NQR_line_MHz": 0.095}, "O8": {"Vzz_1e21_V_per_m2": -0.78, "asymmetry": 0.76, "isotope": "17O", "quadrupole_coupling_size_MHz": 0.481, "highest_NQR_line_MHz": 0.133}, "O9": {"Vzz_1e21_V_per_m2": 12.3, "asymmetry": 0.2, "isotope": "17O", "quadrupole_coupling_size_MHz": 7.6, "highest_NQR_line_MHz": 2.26}, "O10": {"Vzz_1e21_V_per_m2": 12.4, "asymmetry": 0.18, "isotope": "17O", "quadrupole_coupling_size_MHz": 7.68, "highest_NQR_line_MHz": 2.29}}}, "structure": {"cell": {"a": 13.274, "b": 6.7, "c": 10.761}, "sites": [["Rb", "4a", 0.1098, 0.1922, 0], ["Rb", "4a", 0.1182, 0.782, 0.2475], ["Ti", "4a", 0.128, 0.5043, 0.5678], ["Ti", "4a", 0.2473, 0.7649, 0.8186], ["As", "4a", 0.0005, 0.3312, 0.313], ["As", "4a", 0.1797, 0.0066, 0.5604], ["O", "4a", 0.0104, 0.537, 0.6795], ["O", "4a", 0.0129, 0.4925, 0.43], ["O", "4a", 0.1003, 0.8208, 0.8348], ["O", "4a", 0.1047, 0.1887, 0.2921], ["O", "4a", 0.1073, 0.2061, 0.5928], ["O", "4a", 0.1096, 0.8053, 0.5242], ["O", "4a", 0.2178, 0.5624, 0.6828], ["O", "4a", 0.2178, 0.4495, 0.4335], ["O", "4a", 0.2414, 0.5441, 0.9382], ["O", "4a", 0.2429, 0.4618, 0.1819]], "relaxed_in": "r²SCAN", "starting_structure": "a measured one from the Crystallography Open Database"}, "ground_state": {"method": "r²SCAN", "program": "dft", "energy_above_hull_meV_per_atom": 0, "magnetic_order": "none"}, "notes_on_the_results": {"notes": ["By Löwdin's projections, As1's p orbital along the axis of Vzz holds 0.67 electrons, and the two across it 0.67 each on average; As2's p orbital along the axis of Vzz holds 0.67 electrons, and the two across it 0.66 each on average. These counts move charge from anions to cations, so they compare only between sites with like neighbours, and to about 0.03 electron. In our tests an imbalance of under 0.2 electron followed the gradient poorly.", "Where the asymmetry is near 1, Vzz's sign and axis say little."]}, "run_times": {"this_property": ["r²SCAN single point with electric field gradients (64 atoms, 54 k-points): 60 s on 16 vCPUs (AMD EPYC).", "r²SCAN single point (64 atoms, 54 k-points): 98 s on 16 vCPUs (AMD EPYC).", "Together these used 42 vCPU-minutes."]}}